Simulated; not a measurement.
{"formula": "Sr3Ca3As4P2", "space_group": "P-62m", "property": "Raman spectrum", "method": {"name": "harmonic modes at Γ, from force constants by displacements in r²SCAN+rVV10, and Born charges and Raman tensors by perturbation theory in r²SCAN, with Placzek's formula for a powder's areas at 532 nm and 300 K, off resonance", "program": "The DFT code, with our own scripts for the modes, their symmetries and their areas", "known_error": "In our tests on 40 insulators, half of 110 measured Raman lines were met within 1.4%, and nine in ten within 7%; the line of largest area was the one that is measured strongest in 8 of 10 crystals (whose spectra we took from memory), and no efficiency was set against a measured one."}, "notes": ["Strongest means of largest area. Widths aren't calculated, and a narrow line may stand taller.", "Only a few kinds of bond are examined in naming a mode's motion, so it may also stretch others.", "Polar modes are given at their transverse frequencies, with only the Raman area that is scattered within about 15 cm⁻¹ of those. Their longitudinal and oblique waves scatter at other frequencies, and are left out of the lines, the total and the shares.", "Stability away from Γ wasn't calculated."], "caution": "Some of these results are doubtful; see the notes after them.", "structure": {"cell": {"a": 7.951, "c": 6.034}, "sites": [["Sr", "3f", 0.3527, 0, 0], ["Ca", "3g", 0.6948, 0, 0.5], ["As", "4h", "1/3", "2/3", 0.2945], ["P", "2e", 0, 0, 0.1931]], "relaxed_in": "r²SCAN+rVV10", "starting_structure": "a calculated one from the Open Quantum Materials Database"}, "values": {"lines_allowed_by_symmetry": 15, "strongest_line_cm-1": 247, "strongest_line_percent_of_area": 83, "strongest_line_efficiency_1e-9_per_cm_per_sr": 11000, "total_efficiency_1e-9_per_cm_per_sr": 13000, "lines": [{"frequency_cm-1": 98, "symmetry": "E″", "area_percent_of_strongest": 2, "kinetic_energy_and_motion": "As 51%, Sr 48%"}, {"frequency_cm-1": 104, "symmetry": "E″", "area_percent_of_strongest": 5, "kinetic_energy_and_motion": "As 92%; turns As₂ groups"}, {"frequency_cm-1": 109, "symmetry": "E′", "area_percent_of_strongest": "<1", "kinetic_energy_and_motion": "Sr 54%, As 39%"}, {"frequency_cm-1": 122, "symmetry": "A1′", "area_percent_of_strongest": 6, "kinetic_energy_and_motion": "Sr 81%, Ca 16%"}, {"frequency_cm-1": 133, "symmetry": "E″", "area_percent_of_strongest": "<1", "kinetic_energy_and_motion": "As 48%, Sr 47%"}, {"frequency_cm-1": 135, "symmetry": "E′", "area_percent_of_strongest": "<1", "kinetic_energy_and_motion": "As 49%, Sr 22%, Ca 22%"}, {"frequency_cm-1": 143, "symmetry": "E′", "area_percent_of_strongest": "<1", "kinetic_energy_and_motion": "Sr 60%, Ca 23%, As 17%"}, {"frequency_cm-1": 161, "symmetry": "E″", "area_percent_of_strongest": "<1", "kinetic_energy_and_motion": "Ca 92%"}, {"frequency_cm-1": 180, "symmetry": "E′", "area_percent_of_strongest": "<1", "kinetic_energy_and_motion": "Ca 51%, As 34%"}, {"frequency_cm-1": 198, "symmetry": "E′", "area_percent_of_strongest": "<1", "kinetic_energy_and_motion": "Ca 78%, As 21%"}, {"frequency_cm-1": 202, "symmetry": "A1′", "area_percent_of_strongest": 2, "kinetic_energy_and_motion": "Ca 80%, Sr 18%"}, {"frequency_cm-1": 210, "symmetry": "E″", "area_percent_of_strongest": 2, "kinetic_energy_and_motion": "P 96%; turns P₂ groups"}, {"frequency_cm-1": 228, "symmetry": "E′", "area_percent_of_strongest": "<1", "kinetic_energy_and_motion": "P 79%; shifts P₂ groups"}, {"frequency_cm-1": 247, "symmetry": "A1′", "area_percent_of_strongest": 100, "kinetic_energy_and_motion": "As 97%; stretches As–As"}, {"frequency_cm-1": 355, "symmetry": "A1′", "area_percent_of_strongest": 4, "kinetic_energy_and_motion": "P 98%; stretches P–P"}], "optical_modes_by_where_symmetry_allows_them": {"Raman": "4A1′ + 5E″", "infrared": "3A2″", "Raman and infrared": "6E′", "neither Raman nor infrared": "A1″ + 3A2′"}, "mean_electronic_permittivity": 7.37}, "ground_state": {"method": "r²SCAN+rVV10", "program": "dft", "energy_above_hull_meV_per_atom": 18, "magnetic_order": "none"}, "notes_on_the_results": {"notes": ["In the vibration at 247 cm⁻¹, with the largest move of an atom taken as 0.1 Å, the first-order changes of length include +0.20 Å for As–As (2.48 Å long), +0.05 Å for Ca–As (3.03 Å long), −0.02 Å for Ca–P (3.05 Å long) and −0.06 Å for Sr–As (3.13 Å long).", "With a least direct gap of only 1.27 eV in r²SCAN+rVV10, the Raman strengths are rough, and in our test a gap of 1.2 eV gave ZnO the wrong strongest line. They grow fast as a gap narrows, so any error in the gap shows in them, and a laser of 2.33 eV that is near the real gap, or above it, gives other strengths, by resonance.", "The remaining notes are on the crystal's structure and ground state.", "In r²SCAN+rVV10, a gap as narrow as this crystal's is often half the real one, or less."]}, "run_times": {"this_property": ["r²SCAN+rVV10 finite-difference Γ-point phonons with their ground state (12 atoms, 80 k-points): 61 s on 16 vCPUs (AMD EPYC).", "r²SCAN DFPT permittivity and Born charges with their ground state (12 atoms, 80 k-points, 175-point k-mesh for the density and further k-points of its own for the field's response): 1.9 min on 16 vCPUs (AMD EPYC).", "r²SCAN DFPT Raman tensors and χ⁽²⁾ with their ground state (12 atoms, 36 k-points, 392-point k-mesh for the density and further k-points of its own for the field's response): 19 min on 16 vCPUs (Intel Xeon).", "Together these used 5.9 vCPU-hours."]}}